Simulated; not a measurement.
{"formula": "Cs2HfF6", "space_group": "P-3m1", "property": "relaxed structure and ground state", "method": {"name": "PBE", "program": "dft", "in_general": "The crystal is relaxed with density functional theory in a plane-wave PAW code, using PBE, a GGA functional, with spin. DFT starts from a learned potential's guess (PET-MAD or PET-OMat) where that lies near the starting structure, and from the starting structure too where the guess goes far. A few collinear magnetic orders are tried wherever a moment survives, and the relaxation keeps the starting symmetry unless such an order lowers it. All this is at 0 K, for perfectly ordered crystals, without zero-point energy, spin–orbit coupling, a Hubbard U or long-range dispersion forces."}, "values": {"volume_Å3_per_atom": 21.06, "density_g_per_cm3": 4.89, "formation_energy_eV_per_atom": -3.439, "band_gap_eV": 7.18, "least_direct_gap_eV": 7.18, "magnetic_order": "none"}, "structure": {"cell": {"a": 6.501, "c": 5.178}, "sites": [["Cs", "2d", "1/3", "2/3", 0.3089], ["Hf", "1a", 0, 0, 0], ["F", "6i", 0.1496, 0.8504, 0.7834]], "relaxed_in": "PBE", "starting_structure": "a measured one from the Crystallography Open Database", "before_relaxation": {"space_group": "P-3m1", "cell": {"a": 6.39, "c": 5}, "sites": [["Cs", "2d", "1/3", "2/3", 0.308], ["Hf", "1a", 0, 0, 0], ["F", "6i", 0.16, 0.84, 0.802]]}}, "measured": ["Measured at an unlisted temperature: a = 6.390 Å and c = 5.000 Å (Bode and Teufer, Zeitschrift für anorganische und allgemeine Chemie 283, 18, 1956; COD 1534289). The relaxed volume is 7.2% larger. In the measured cell, the relaxed fractional coordinates put every atom within 0.15 Å of its measured place."], "notes_on_the_results": {"notes": ["Relaxed Cs₂HfF₆: space group P-3m1, 9 atoms in the primitive cell, 21.06 Å³ per atom, 4.89 g/cm³", "Neighbours: Cs has 12 F (3 at 3.21, 6 at 3.29 and 3 at 3.42 Å) [CsF₁₂ anticuboctahedron]. Hf has 6 F at 2.02 Å [HfF₆ octahedron]. F has 1 Hf at 2.02 Å and 4 Cs (1 at 3.21, 2 at 3.29 and 1 at 3.42 Å).", "DFT ends in this structure both from the starting structure and from a learned potential's guess.", "Formation energy: −3.439 eV per atom, from bcc Cs (space group Im-3m), hcp Hf (space group P6_3/mmc) and F₂ molecules.", "Magnetism: no moments survive from a start with parallel spins.", "Band gap (PBE): 7.18 eV, direct, at Γ. The valence bands are as high at a point near k = (0, 0, 0.22), to within 0.01 eV. Here k is in the reciprocal axes of the conventional cell."]}, "run_times": {"this_calculation": ["PBE single point, 3 runs (9 atoms): from 2 s (243 k-points) to 4 s (60 k-points, spin-polarised) on 4 vCPUs (AMD EPYC), summing to 10 s.", "PBE relaxation, 2 runs (9 atoms): 4 s (36 k-points, 4 steps) and 7 s (60 k-points, 7 steps) on 4 vCPUs (AMD EPYC).", "PBE single point with band energies, 2 runs (9 atoms, 60 k-points): 3 s (bands at 21 k-points) and 4 s (bands at 52 k-points) on 4 vCPUs (AMD EPYC).", "Together these used 1.9 vCPU-minutes."]}}